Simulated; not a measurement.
{"formula": "LaFeTeO6", "space_group": "P-31c", "property": "phonon spectrum", "method": {"name": "harmonic phonons by finite displacements in r²SCAN+U", "program": "The DFT code for the forces and phonopy 4.13 for the interpolation, with our own scripts for the force constants and sums", "known_error": "In our tests of r²SCAN on magnetic insulators, mostly with a U, the highest optical frequency at Γ, without any longitudinal shift, was typically 1% from the measured one and at worst 35% (17 crystals), and the entropy, which lacks the spins' part, up to 22% too low (4)."}, "notes": ["The force constants are from frozen waves at 6 distinct wavevectors, on a superlattice that is at least 10 Å across.", "Its magnetic state has less symmetry than its space group, as has any distortion that comes with it, which can split modes, and where it makes two kinds of one named point, the softer is listed.", "The LO–TO splitting is from Born charges and ε∞ found by perturbation theory with PBEsol+U, on the crystal as relaxed in PBEsol+U, with a U of 3.5 eV on Fe, so the longitudinal modes and the highest frequency are less sure than the rest.", "The sums over the modes are given whether or not the crystal survives to each temperature, and leave out anharmonicity, thermal expansion and the spins' part.", "An instability between the calculated wavevectors could be missed, as could a weak one to a uniform strain.", "The Debye temperature is that of a Debye spectrum with the same mean frequency, and can lie far from the usual one, which rests on the sound waves.", "The dispersion's lines are in the reciprocal axes of the conventional cell, and run from Γ up to the wave that doubles the primitive cell. A point with * is interpolated, which is least sure for the lowest branches, and can make a real mode imaginary. At ζ = 0 the longitudinal modes have their shift for that direction. The moments make some equivalent directions unlike. Each line is only one of those, and its indices don't say which.", "The values leave out spin–orbit coupling.", "The remaining notes are on the crystal's structure and ground state.", "In our tests on oxides, the gap in r²SCAN with a U missed measured ones by 0.5 eV on average, and was about as often too wide as too narrow.", "r²SCAN+U can choose the wrong magnetic order, or give one to a crystal that really has none."], "structure": {"cell": {"a": 5.22, "c": 10.386}, "sites": [["La", "2b", 0, 0, 0], ["Fe", "2c", "1/3", "2/3", 0.25], ["Te", "2d", "2/3", "1/3", 0.25], ["O", "12i", 0.0144, 0.379, 0.645]], "relaxed_in": "r²SCAN+U (U = 2.5 eV on Fe)", "starting_structure": "a calculated one from the Materials Project"}, "values": {"has_imaginary_modes": false, "highest_frequency_cm-1": 717, "optical_frequencies_at_gamma_cm-1": [85, 85, 94, 94, 120, 120, 124, 126, 159, 166, 182, 191, 191, 219, 220, 263, 292, 293, 294, 301, 304, 304, 329, 330, 331, 333, 334, 393, 393, 406, 406, 467, 472, 472, 479, 479, 526, 557, 557, 574, 574, 587, 590, 612, 646, 646, 657, 657, 708, 709, 716], "frequencies_at_zone_boundary_cm-1": {"M": [27, 67, 69, 87, 99, 103, 113, 117, 129, 136, 143, 163, 187, 190, 214, 218, 224, 229, 254, 257, 271, 272, 275, 281, 286, 290, 329, 338, 351, 359, 424, 436, 439, 447, 452, 459, 470, 472, 512, 516, 566, 582, 605, 607, 608, 608, 610, 613, 647, 653, 696, 699, 706, 707], "A": [50, 50, 50, 50, 83, 83, 113, 113, 113, 113, 159, 159, 181, 181, 205, 205, 205, 205, 285, 285, 298, 298, 299, 299, 322, 322, 332, 332, 332, 332, 399, 399, 399, 399, 476, 476, 476, 476, 528, 528, 565, 565, 565, 565, 588, 588, 652, 652, 652, 652, 708, 708, 716, 716], "L": [65, 65, 83, 83, 85, 85, 115, 115, 131, 131, 154, 154, 188, 188, 213, 213, 232, 232, 258, 258, 271, 272, 274, 274, 290, 290, 334, 334, 356, 356, 432, 432, 438, 438, 460, 460, 472, 472, 512, 512, 575, 575, 604, 604, 607, 607, 611, 611, 653, 653, 696, 696, 707, 707]}, "dispersion_cm-1": {"(ζ, 0, 0)": {"ζ = 0": [0, 0, 0, 85, 85, 94, 94, 120, 124, 126, 146, 159, 166, 182, 191, 192, 219, 220, 263, 293, 294, 301, 304, 304, 316, 329, 331, 333, 333, 334, 393, 406, 406, 426, 467, 472, 479, 479, 526, 543, 557, 574, 574, 587, 590, 591, 612, 646, 657, 657, 702, 708, 709, 716], "ζ = 1/4*": [42, 61, 70, 91, 97, 100, 105, 117, 121, 123, 141, 162, 167, 167, 202, 203, 215, 223, 258, 275, 285, 291, 298, 302, 305, 313, 330, 335, 337, 348, 414, 414, 421, 438, 457, 471, 473, 491, 499, 531, 570, 574, 584, 594, 601, 603, 610, 632, 653, 655, 700, 704, 706, 709], "ζ = 1/2": [27, 67, 69, 87, 99, 103, 113, 117, 129, 136, 143, 163, 187, 190, 214, 218, 224, 229, 254, 257, 271, 272, 275, 281, 286, 290, 329, 338, 351, 359, 424, 436, 439, 447, 452, 459, 470, 472, 512, 516, 566, 582, 605, 607, 608, 608, 610, 613, 647, 653, 696, 699, 706, 707]}, "(ζ, ζ, 0)": {"ζ = 0": [0, 0, 0, 85, 85, 94, 94, 120, 124, 126, 146, 159, 166, 182, 191, 192, 219, 220, 263, 293, 294, 301, 304, 304, 316, 329, 331, 333, 333, 334, 393, 406, 406, 426, 467, 472, 479, 479, 526, 543, 557, 574, 574, 587, 590, 591, 612, 646, 657, 657, 702, 708, 709, 716], "ζ = 1/3*": [74, 74, 82, 82, 112, 117, 117, 125, 131, 132, 132, 134, 191, 200, 200, 201, 233, 233, 243, 243, 270, 270, 291, 291, 300, 306, 312, 312, 355, 363, 428, 428, 443, 451, 454, 454, 460, 475, 513, 513, 583, 590, 590, 598, 605, 605, 614, 614, 656, 656, 692, 695, 707, 707], "ζ = 1/2": [27, 67, 69, 87, 99, 103, 113, 117, 129, 136, 143, 163, 187, 190, 214, 218, 224, 229, 254, 257, 271, 272, 275, 281, 286, 290, 329, 338, 351, 359, 424, 436, 439, 447, 452, 459, 470, 472, 512, 516, 566, 582, 605, 607, 608, 608, 610, 613, 647, 653, 696, 699, 706, 707]}, "(0, 0, ζ)": {"ζ = 0": [0, 0, 0, 85, 85, 94, 94, 120, 120, 126, 156, 159, 173, 182, 191, 191, 219, 220, 290, 292, 293, 294, 301, 304, 304, 329, 330, 331, 333, 334, 393, 393, 406, 406, 472, 472, 479, 479, 526, 528, 557, 557, 574, 574, 587, 590, 646, 646, 657, 657, 704, 708, 709, 716], "ζ = 1/4*": [26, 26, 44, 71, 71, 104, 104, 113, 118, 118, 158, 159, 175, 184, 195, 195, 215, 215, 287, 288, 294, 295, 302, 303, 311, 329, 330, 330, 333, 333, 394, 395, 404, 404, 473, 473, 478, 478, 527, 528, 559, 560, 571, 572, 587, 589, 648, 648, 656, 656, 707, 708, 711, 717], "ζ = 1/2": [50, 50, 50, 50, 83, 83, 113, 113, 113, 113, 159, 159, 181, 181, 205, 205, 205, 205, 285, 285, 298, 298, 299, 299, 322, 322, 332, 332, 332, 332, 399, 399, 399, 399, 476, 476, 476, 476, 528, 528, 565, 565, 565, 565, 588, 588, 652, 652, 652, 652, 708, 708, 716, 716]}}, "density_of_states": {"bin_width_cm-1": 40, "percent_of_modes": [0, 5, 10, 6, 5, 7, 6, 9, 7, 1, 6, 8, 4, 1, 7, 7, 4, 7]}, "mean_frequency_cm-1": 363, "mean_frequency_by_element_cm-1": {"La": 116, "Fe": 257, "Te": 256, "O": 440}, "debye_temperature_of_the_mean_frequency_K": 697, "widest_gap_cm-1": 23, "branch_groups": [{"branches": 30, "range_cm-1": [0, 370], "kinetic_energy_percent": {"O": 47, "La": 20, "Fe": 18, "Te": 15}}, {"branches": 10, "range_cm-1": [393, 543], "kinetic_energy_percent": {"O": 87}}, {"branches": 14, "range_cm-1": [557, 717], "kinetic_energy_percent": {"O": 94}}], "zero_point_energy_meV_per_atom": 67.6, "vibrational_free_energy_meV_per_atom": {"50 K": 67, "100 K": 66, "200 K": 56, "298 K": 40, "600 K": -47, "1000 K": -218}, "vibrational_entropy_J_per_K_mol_atoms": {"50 K": 1.5, "100 K": 5.2, "200 K": 12.9, "298 K": 19.7, "600 K": 34.5, "1000 K": 46.7}, "isochoric_heat_capacity_J_per_K_mol_atoms": {"50 K": 3.2, "100 K": 7.8, "200 K": 14.8, "298 K": 18.9, "600 K": 23.1, "1000 K": 24.2}, "isochoric_specific_heat_at_298_K_J_per_g_K": 0.406, "mean_on_site_force_constant_N_per_m": {"La": 144, "Fe": 266, "Te": 740, "O": 213}, "rms_displacement_along_one_axis_at_298_K_Å": {"La": 0.081, "Fe": 0.074, "Te": 0.062, "O": 0.089}, "rms_displacement_along_one_axis_at_0_K_Å": {"La": 0.035, "Fe": 0.04, "Te": 0.029, "O": 0.057}, "rms_displacement_by_axis_at_298_K_Å": {"La": {"c": 0.066, "perpendicular to c": 0.087}, "Fe": {"c": 0.088, "perpendicular to c": 0.066}, "Te": {"c": 0.068, "perpendicular to c": 0.059}, "O": {"c": 0.091, "perpendicular to c": 0.087}}}, "ground_state": {"method": "r²SCAN+U", "program": "dft", "energy_above_hull_meV_per_atom": 0, "magnetic_order": "antiferromagnetic"}, "notes_on_the_results": {"notes": ["The optical frequencies at Γ are without the shift of the longitudinal modes, which takes none above the highest.", "The zone's boundary is listed only where a wave doubles the cell. The softest mode there has 58% of its kinetic energy on La, 17% on O, 15% on Te and 10% on Fe, and moves the atoms mostly perpendicular to c. La moves furthest.", "The forces are those of its calculated antiferromagnetic order at 0 K."]}, "run_times": {"this_property": ["r²SCAN+U single point, 134 runs (spin-polarised): from 14 s (36 atoms, 32 k-points) to 67 s (72 atoms, 16 k-points) on 16 vCPUs (AMD EPYC), summing to 93 min.", "PBEsol+U single point (36 atoms, 24 k-points, spin-polarised): 32 s on 4 vCPUs (AMD EPYC).", "PBEsol+U single point (36 atoms, 90 k-points, spin-polarised): 21 s on 16 vCPUs (AMD EPYC).", "PBEsol+U relaxation (36 atoms, 24 k-points, spin-polarised, 6 steps): 24 s on 16 vCPUs (AMD EPYC).", "PBEsol+U single point with band energies, 3 runs (36 atoms, 90 k-points, spin-polarised): from 29 s (bands at 10 k-points) to 54 s (bands at 75 k-points) on 16 vCPUs (AMD EPYC), summing to 2.1 min.", "PBEsol+U DFPT permittivity and Born charges with their ground state (36 atoms, 45 k-points, further k-points of its own for the field's response, spin-polarised): 2.3 min on 16 vCPUs (AMD EPYC).", "phonopy, phonon spectrum and thermal properties from given force constants (18 atoms): 7 s on 4 vCPUs (AMD EPYC).", "phonopy, phonon density of states from given force constants (18 atoms): 4 s on 4 vCPUs (AMD EPYC).", "phonopy, phonon dispersion from given force constants (18 atoms): 2 s on 4 vCPUs (AMD EPYC).", "Together these used 26 vCPU-hours."]}}